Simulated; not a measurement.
{"material": "bilayer Ta₂PdTe₆", "family": "van der Waals bilayers", "design": {"layer": "Ta2PdTe6"}, "joint": "bilayer Ta₂PdTe₆", "method": "Two layers in vacuum, at 0 K, with their atoms and lattice relaxed in r²SCAN+rVV10 (PAW, 500 eV, and 700 eV for the lattice). They are also pressed up to 1.2 Å closer and relaxed again, and the lower minimum is kept. Stiffnesses are those between the layers' centres of mass, with each plane of atoms free to move as a whole, and that for shear is the mean of two directions. The parted layers keep the joint's lattice. Where a crystal has two unlike gaps that alternate, only one is calculated. Band gaps are found on a k-mesh, where any spin–orbit shift is r²SCAN's, and any shift to HSE06 is interpolated from a mesh that may be coarser. Energies and forces have no spin–orbit coupling or dipole correction. No other stacking, magnetic order or charge-density wave is sought.", "check_against_measurements": {"summary": "Against the shear modes of few-layer graphene, hBN and 18 stacks of chalcogenides, measured by Raman scattering or pump and probe, the mean shear stiffness was 38% off in a change between two of them, and it met the check's bar only without Bi₂Te₃ (Zhao et al., 2014), which had been set aside beforehand. It was too low in every case, and by 26 to 62% in the tellurides, among them MnBi₂Te₄ (Bartram et al., 2022), the only magnet or ternary, and one crystal's softer direction was threefold off (Froehlicher et al., 2017). Against breathing modes the normal stiffness was too low in 17 of 20 crystals, and most of its error is from Bi₂Te₃ and MnBi₂Te₄, whose measurements others contradict. The gap was 0.15 Å wider on average than 26 bulk crystals' (Crystallography Open Database), or 0.08 Å without the four whose outermost atoms are pnictogens. The work of separation missed its bar, and at 0.19 J/m² off in a change did no better than predicting none.", "properties": {"shear stiffness": {"bar": "met", "least_change_taken_as_resolved": "40%"}, "normal stiffness": {"bar": "missed, with an error in a change of 76% on all 20 crystals, against a bar of 28%, and 104% for predicting no change", "least_change_taken_as_resolved": "80%"}, "gap between the layers": {"bar": "missed, with an error in a change of 0.33 Å, against a bar of 0.15, and 0.64 for predicting no change", "least_change_taken_as_resolved": "0.35 Å"}}, "failed": {"work of separation": "an error in a change of 0.19 J/m², against a bar of 0.10 and 0.19 for predicting no change"}}, "start": "The layers began as they lie in a library's structure of the crystal, which a learned potential had relaxed. The library doesn't list that structure as measured. Their gap began at 2.96 Å. Once relaxed, they were pressed 1.2 Å closer and relaxed again, which led to the same energy, within 0.002 J/m².", "spins": "The calculation has no spin polarisation.", "k_mesh": [15, 6], "values": {"normal_stiffness_GPa_per_nm": 52.9, "breathing_mode_per_cm": 23.3, "breathing_mode_share_of_rigid_motion": 0.97, "shear_stiffness_GPa_per_nm": 21.4, "shear_modes_per_cm": [14.4, 14.5], "gap_between_outermost_nuclei_angstrom": 2.614, "nearest_atoms": "Te–Te", "nearest_distance_angstrom": 3.81, "work_of_separation_J_per_m2": 0.351, "rigid_pull_angstrom_and_J_per_m2": [[-0.363, 0.0505], [-0.183, 0.011], [-0.003, 0.0], [0.177, 0.0075], [0.357, 0.0261], [0.537, 0.0508], [0.717, 0.0781], [0.897, 0.1057], [1.077, 0.1323]], "one_layer_as_it_lies_in_the_joint": {"method": "r²SCAN+rVV10 without spin–orbit coupling", "band_gap_eV": 0}, "bilayer": {"method": "r²SCAN+rVV10 without spin–orbit coupling", "band_gap_eV": 0}}, "structure_before_relaxing": {"lattice_angstrom": [[3.6507, 0.0, 0.0], [-1.8254, 10.1575, 0.0], [0.0, 0.0, 25.92]], "symbols": ["Ta", "Pd", "Te", "Te", "Te", "Te", "Te", "Te", "Ta", "Ta", "Pd", "Te", "Te", "Te", "Te", "Te", "Te", "Ta"], "positions_angstrom": [[0.0, 7.177, 8.928], [0.0, 0.0, 9.37], [1.825, 8.575, 7.263], [1.825, 8.009, 10.914], [1.825, 5.239, 7.875], [0.0, 4.919, 10.866], [0.0, 2.149, 7.827], [0.0, 1.583, 11.478], [1.825, 2.98, 9.813], [1.825, 8.257, 16.107], [1.825, 1.079, 16.55], [0.0, 9.654, 14.442], [0.0, 9.088, 18.093], [0.0, 6.318, 15.054], [1.825, 5.998, 18.045], [1.825, 3.228, 15.006], [1.825, 2.662, 18.657], [0.0, 4.06, 16.992]], "layer": [0, 0, 0, 0, 0, 0, 0, 0, 0, 1, 1, 1, 1, 1, 1, 1, 1, 1]}, "structure": {"lattice_angstrom": [[3.5915, 0.0, 0.0], [-1.7958, 10.1656, 0.0], [0.0, 0.0, 25.92]], "symbols": ["Ta", "Pd", "Te", "Te", "Te", "Te", "Te", "Te", "Ta", "Ta", "Pd", "Te", "Te", "Te", "Te", "Te", "Te", "Ta"], "positions_angstrom": [[0.0, 7.179, 9.126], [0.0, -0.013, 9.581], [1.796, 8.58, 7.478], [1.796, 8.021, 11.121], [1.796, 5.225, 8.112], [0.0, 4.916, 11.028], [0.0, 2.1, 8.016], [0.0, 1.595, 11.655], [1.796, 2.969, 9.997], [1.796, 8.277, 15.926], [1.796, 1.093, 16.342], [0.0, 9.651, 14.268], [0.0, 9.146, 17.907], [0.0, 6.33, 14.895], [1.796, 6.021, 17.811], [1.796, 3.225, 14.802], [1.796, 2.666, 18.445], [0.0, 4.067, 16.797]], "layer": [0, 0, 0, 0, 0, 0, 0, 0, 0, 1, 1, 1, 1, 1, 1, 1, 1, 1]}, "run_times": ["r²SCAN+rVV10 relaxation of the lattice in the DFT code, 2 runs (18 atoms): 525 to 665 s each on 16 vCPUs (AMD EPYC).", "r²SCAN+rVV10 relaxation, 3 runs (9 to 18 atoms): 32 to 162 s each on 16 vCPUs (AMD EPYC).", "r²SCAN+rVV10 single points, 12 runs (18 atoms): 49 to 1,794 s each on 16 vCPUs (AMD EPYC, Intel Xeon).", "r²SCAN+rVV10 band edges, 2 runs (9 to 18 atoms): 27 to 50 s each on 16 vCPUs (AMD EPYC)."]}